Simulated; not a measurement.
{"formula": "NaClO3", "space_group": "P2_13", "property": "relaxed structure and ground state", "method": {"name": "LAK", "program": "VASP 6.6.1", "in_general": "The crystal is relaxed with density functional theory in VASP, a plane-wave PAW code, using LAK, a meta-GGA functional, with spin. DFT starts from a learned potential's guess (PET-MAD or PET-OMat) where that lies near the starting structure, and from the starting structure too where the guess goes far. A few collinear magnetic orders are tried wherever a moment survives, and the relaxation keeps the starting symmetry unless such an order lowers it. All this is at 0 K, for perfectly ordered crystals, without zero-point energy, spin–orbit coupling, a Hubbard U or long-range dispersion forces. VASP gives the energies, forces and stresses, and our own optimiser moves the atoms and the cell, with the stress corrected for the finite cutoff."}, "values": {"volume_Å3_per_atom": 13.47, "density_g_per_cm3": 2.62, "formation_energy_eV_per_atom": -0.765, "band_gap_eV": 6.36, "least_direct_gap_eV": 6.36, "magnetic_order": "none"}, "structure": {"cell": {"a": 6.459}, "sites": [["Na", "4a", 0.0678, 0.0678, 0.0678], ["Cl", "4a", 0.4153, 0.4153, 0.4153], ["O", "12b", 0.0013, 0.2003, 0.4039]], "relaxed_in": "LAK", "starting_structure": "a measured one from the Crystallography Open Database", "before_relaxation": {"space_group": "P2_13", "cell": {"a": 6.57}, "sites": [["Na", "4a", 0.064, 0.064, 0.064], ["Cl", "4a", 0.417, 0.417, 0.417], ["O", "12b", 0, 0.197, 0.408]]}}, "measured": ["Measured at an unlisted temperature: a = 6.570 Å (Zeitschrift für Kristallographie 71, 517, 1929; COD 1010216). Cells that old were often given in kX units, and so may be 0.2% too short. The relaxed volume is 5.0% smaller. In the measured cell, the relaxed fractional coordinates put every atom within 0.05 Å of its measured place."], "notes_on_the_results": {"notes": ["Relaxed NaClO₃: space group P2_13, 20 atoms in the primitive cell, 13.47 Å³ per atom, 2.62 g/cm³", "Neighbours: Na has 6 O (3 at 2.37 and 3 at 2.42 Å) [NaO₆ octahedron, angles 84 to 105°]. Cl has 3 O at 1.49 Å. O has 1 Cl at 1.49 Å and 2 Na at 2.37 and 2.42 Å.", "Formation energy: −0.765 eV per atom, from bcc Na (space group Im-3m), Cl₂ molecules and O₂ molecules.", "Magnetism: no moments survive from a start with parallel spins.", "Band gap (LAK): 6.36 eV, direct, at a point near k = (0.4, 0, 0). Here k is in the reciprocal axes of the conventional cell."]}, "run_times": {"this_calculation": ["VASP, LAK single point, 2 runs (20 atoms): 3.2 min (3×3×3 k-mesh, spin-polarised, light settings) and 3.8 min (5×5×5 k-mesh) on 4 vCPUs (AMD EPYC).", "The learned potential PET-OMat, finite-difference Hessian to precondition DFT's relaxation (20 atoms): 8 s on 4 vCPUs (AMD EPYC).", "VASP, LAK relaxation (20 atoms, 3×3×3 k-mesh, 3 steps): 3.8 min on 16 vCPUs (AMD EPYC).", "VASP, LAK single point with band energies (20 atoms, 32 k-points, bands at 45 k-points): 11 min on 4 vCPUs (AMD EPYC).", "Together these used 2.2 vCPU-hours."]}}